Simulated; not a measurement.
{"formula": "KBeUS4", "space_group": "P2_1/m", "property": "magnetic ground state among collinear orders", "method": {"name": "r²SCAN", "program": "dft", "known_error": "On compounds of Ce, Yb and the actinides in our tests, it told rightly whether a magnet has a net moment or is an antiferromagnet in 29 of 41, and gave moments to 30 of 43 that have no magnetic order. Its competing phases and elements may have used any of our builds. Put on one zero, their energies agreed within 0.13 meV per atom in nine of ten, but about one magnetic run in fifty ended in another state."}, "notes": ["The moments are spins alone, and a site's is that within a sphere whose radius is about 0.4 of its atom's shortest bond.", "A label such as S1 counts that element's sites, in the structure's order.", "The values with spin–orbit coupling rest on a further run, with no atom moved and the spins started along c. All the others leave it out. A small change in an actinide's spin doesn't show that the coupling matters little.", "A partly filled 5f shell has several states in r²SCAN, and a calculation can end in one that is up to 0.1 eV per atom above the lowest, with another gap and another ranking of the magnetic orders.", "The moments on uranium are the spins alone, without the orbital moment, which opposes the spin and is usually as large or larger. The real moments on uranium, and their order, may be quite different, or they may vanish.", "r²SCAN puts the filled 5f levels of uranium too high and the empty ones too low, so the real gap may be much wider than r²SCAN's.", "The ground state's two gaps alone don't show whether spin–orbit coupling has inverted the bands."], "caution": "Some of these results are doubtful; see the notes after them.", "values": {"magnetic_order": "antiferromagnetic", "kind_of_order_is_decided_in_this_method": true, "net_moment_μB_per_formula_unit": 0.0, "site_moments_μB": {"U": [1.21, -1.21], "S1": [0.05, -0.05], "S2": [0.04, -0.04], "S3": [0.03, -0.03, 0.0]}, "with_spin_orbit": {"sizes_of_spin_moments_μB": {"U": 1.09}}, "without_it_on_the_same_k_points": {"sizes_of_spin_moments_μB": {"U": 1.21}}, "list_of_orders": [{"order": "the ground state's order (spins opposed in half of the U–U pairs at 4.23 Å, half at 4.78 Å, none at 6.18 Å, all at 6.27 Å and half at 7.94 Å)", "energy_meV_per_magnetic_atom": -5.3}, {"order": "spins opposed in half of the U–U pairs at 4.23 Å, half at 4.78 Å, all at 6.18 Å, all at 6.27 Å and half at 7.94 Å", "energy_meV_per_magnetic_atom": -3.7}, {"order": "parallel spins", "energy_meV_per_magnetic_atom": 0}, {"order": "spins opposed in none of the U–U pairs at 4.23 Å, none at 4.78 Å, none at 6.18 Å, none at 6.27 Å and all at 7.94 Å", "energy_meV_per_magnetic_atom": 0.1}, {"order": "spins opposed in all of the U–U pairs at 4.23 Å, all at 4.78 Å, none at 6.18 Å, none at 6.27 Å and all at 7.94 Å", "energy_meV_per_magnetic_atom": 5.0}]}, "structure": {"cell": {"a": 6.179, "b": 6.27, "c": 8.628, "beta": 108.62}, "sites": [["K", "2e", 0.2449, 0.25, 0.4441], ["Be", "2e", 0.7228, 0.25, 0.834], ["U", "2e", 0.2576, 0.25, 0.9436], ["S", "2e", 0.9183, 0.25, 0.677], ["S", "2e", 0.9357, 0.25, 0.0773], ["S", "4f", 0.4919, 0.5034, 0.797]], "relaxed_in": "r²SCAN", "starting_structure": "a calculated one from the Alexandria database"}, "ground_state": {"method": "r²SCAN", "program": "dft", "energy_above_hull_meV_per_atom": 61}, "notes_on_the_results": {"notes": ["By their coarse meshes of k-points, the list's energies can be several meV off.", "Spins are opposed in half of the U–U pairs at 4.23 Å and in half at 4.78 Å. The spins form (010) layers 3.1 Å apart, two up and two down.", "This is the lowest state found from 11 collinear starts. The list's distances and energies, per U, are from rougher runs with fewer k-points, on the structure relaxed from parallel spins. With the full k-points, and relaxed only where that promised a gain, this state lies 5.5 meV per U below parallel spins. Relaxing this order promised next to no gain, so its structure is the one to which the parallel start relaxed. The list leaves out further states, from +1.1 up."]}}